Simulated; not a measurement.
{"formula": "Sr3SnO", "space_group": "Pm-3m", "property": "surface energy and work function", "of": {"face": "(1 0 0)", "terminations": ["Sr2O, with SrSn at 2.56 Å beneath it as cut", "SrSn, with Sr2O at 2.56 Å beneath it as cut"]}, "method": {"name": "r²SCAN+rVV10 on a slab", "program": "dft", "known_error": "In our r²SCAN tests, work functions were 0.2 eV too low on average and up to 0.7 (37 faces of 16 crystals), and five elements' mean surface energies within 21% of measurement; compounds' are untested."}, "notes": ["The surface stress is rough: in our test on one face of a metal, it went from 0.8 to 1.9 N/m with the mesh and the thickness.", "The cut breaks 15.2 Sr–Sn (3.62 Å) and 3.8 Sr–O (2.56 Å) bonds per nm², for the two new faces together.", "The slab's two sides differ, so its energy and stress are their means, and any pair of numbers is in the order of the terminations.", "The slab is bare and stoichiometric. A learned potential (PET-OMat) chose its cut and starting positions, from which r²SCAN+rVV10 relaxed it, with its middle held. A reconstruction may have been missed, and no other thickness was tried.", "The values leave out spin–orbit coupling."], "caution": "Some of these results are doubtful; see the notes after them.", "values": {"mean_surface_energy_J_per_m2": 0.98, "work_function_eV": [2.95, 3.33], "mean_tensile_surface_stress_averaged_over_directions_N_per_m": 0.8, "outer_atoms_move_out_from_slab_middle_A": [{"Sr": 0.05, "O": -0.12}, {"Sr": 0.15, "Sn": -0.26}]}, "structure": {"cell": {"a": 5.122}, "sites": [["Sr", "3c", 0, 0.5, 0.5], ["Sn", "1a", 0, 0, 0], ["O", "1b", 0.5, 0.5, 0.5]], "relaxed_in": "r²SCAN+rVV10", "starting_structure": "a guess, made by putting other elements into a known structure and scaling its cell", "slab": {"atoms": 15, "thickness_A": 15.4, "surface_cell": {"a": 5.12, "b": 5.12, "gamma": 90.0}}}, "ground_state": {"method": "r²SCAN+rVV10", "program": "dft", "energy_above_hull_meV_per_atom": 0, "magnetic_order": "none"}, "notes_on_the_results": {"notes": ["Those differ slightly, which adds to the error of any difference between the runs, and can by itself fail a check.", "Another cut of this face gives 0.97 J/m².", "The remaining notes are on the crystal's structure and ground state.", "The crystal's relaxation began in space group Pnma with 20 atoms in the primitive cell, and ended within 0.03 Å of the higher symmetry of space group Pm-3m.", "The ground state's bands, in r²SCAN+rVV10, touch or overlap only slightly, and that functional can close a real gap."]}, "run_times": {"this_property": ["The learned potential PET-OMat, first guess at the structure, which DFT may not use (5 atoms): 7 s on 4 vCPUs (AMD EPYC).", "The learned potential PET-OMat, screening and relaxations of candidate slabs, 3 runs (at most 112 atoms): from 35 s (1 face) to 1.9 min (7 faces) on 16 vCPUs (AMD EPYC), summing to 3.6 min.", "r²SCAN+rVV10 relaxation in a fixed cell, 5 runs (cell with vacuum): from 23 s (15 atoms, 64 k-points, 4 steps) to 1.8 min (50 atoms, 15 k-points, 5 steps) on 16 vCPUs (Intel Xeon), summing to 4.9 min.", "r²SCAN+rVV10 single point, 6 runs: from 22 s (10 atoms, 858 k-points) to 1.7 min (50 atoms, 40 k-points, cell with vacuum) on 16 vCPUs (Intel Xeon), summing to 4.7 min.", "r²SCAN+rVV10 single point, 3 runs (5 atoms): from 18 s (1,573 k-points) to 45 s (1,584 k-points) on 4 vCPUs (Intel Xeon), summing to 1.7 min.", "r²SCAN+rVV10 single point (30 atoms, 66 k-points, cell with vacuum): 3.9 min on 16 vCPUs (Intel Xeon).", "r²SCAN+rVV10 single point with band energies (50 atoms, 40 k-points, bands at 14 k-points, cell with vacuum): 3.6 min on 16 vCPUs (Intel Xeon).", "Together these used 5.6 vCPU-hours.", "These runs were for 5 cuts of its faces together."]}}